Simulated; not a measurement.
{"formula": "Ba2SrCaCu", "space_group": "P4/mmm", "property": "optical response and colour of a metal", "method": {"name": "r²SCAN", "program": "dft", "known_error": "In our tests on 21 metals, its reflectance near 633 nm missed the measured one by 4 percentage points in the median, but by 19 to 28 in copper, TiN and AuAl₂, and in an earlier test by 38 in VN."}, "notes": ["The spectrum is that of independent particles, without local fields or spin–orbit coupling. The free electrons' damping isn't calculated, but taken as 0.1 eV. The transitions between bands are smeared by 0.1 eV, and their lifetimes, which would smooth peaks and dips, are left out.", "A reflectance is a flat surface's at normal incidence, and the colour is that of its mirror reflection in daylight. They and ε are means over polarisations. The film is free-standing and has that mean ε, and the sunlight is AM1.5G. The sphere is far smaller than the wavelength, and a value for a range is a mean over photon energy. The dip is the lowest clear local minimum from 390 to 750 nm, and its place is only rough.", "r²SCAN puts the filled d bands of Cu too high, so any transitions from them begin too low, in a true metal by some tenths of an eV.", "The lowest plasmon is taken as the first energy at which ε₁ rises through zero with an ε₂ under 2, or under 5 if that zero is sharp. The strongest peak of energy loss can lie far higher."], "structure": {"cell": {"a": 6.368, "c": 5.961}, "sites": [["Ba", "2e", 0, 0.5, 0.5], ["Sr", "1a", 0, 0, 0], ["Ca", "1c", 0.5, 0.5, 0], ["Cu", "1d", 0.5, 0.5, 0.5]], "relaxed_in": "r²SCAN", "starting_structure": "a calculated one from the Alexandria database"}, "values": {"unscreened_plasma_energy_of_free_electrons_eV": 2.42, "least_unscreened_plasma_energy_over_polarisations_eV": 2.36, "polarisation_of_plasmon_and_onset": "none, as they are those of the mean ε", "lowest_plasmon_eV": 7.26, "interband_onset_eV": null, "reflectance_percent": {"450 nm": 41, "550 nm": 59, "633 nm": 68, "650 nm": 68}, "permittivity_at_633_nm": {"ε1": -7.4, "ε2": 5.9}, "dip_in_reflectance": {"wavelength_nm": 440, "reflectance_percent": 35}, "interband_ε2": {"0.5 eV": 50, "0.75 eV": 31, "1 eV": 30, "1.25 eV": 22, "1.5 eV": 15, "2 eV": 5.6, "3 eV": 4.9, "5 eV": 1.9}, "plasmonic_quality_−ε1/ε2_at_633_nm": 1.2, "colour_CIELAB": {"L*": 82, "a*": 0, "b*": 16, "C*": 16}, "sunlight_absorbed_by_an_opaque_piece_percent": 38, "daylight_through_a_10_nm_film_percent": 58, "width_of_hyperbolic_range_eV": 0.0, "absorption_of_a_small_sphere_in_water_um2_per_um3": {"400 to 700 nm": 53, "700 to 1350 nm": 7.0}, "mean_interband_ε2_from_800_to_2500_nm": 28}, "ground_state": {"method": "r²SCAN", "program": "dft", "energy_above_hull_meV_per_atom": 88, "magnetic_order": "none"}, "notes_on_the_results": {"notes": ["With the transitions between bands, the lowest plasmon lies at 7.26 eV, where the mean ε₁ rises through zero and ε₂, with the free electrons' part, is 0.80. By axis, the lowest plasmons are: 7.36 eV across c and 6.88 eV along c.", "Up to 8 eV, the mean ε₂ of the transitions between bands has local peaks of 5.0 at 3.0 eV and 3.0 at 4.1 eV. It is already over 1 at 0.3 eV, the lowest energy that is looked at, so no onset is given. A clear window, in which it stays under 1 just above the plasmon, is looked for only where the plasmon lies under 5 eV.", "At 633 nm, depending on the polarisation, it reflects 65% across c and 73% along c, a contrast of 7 points by the unrounded values.", "Between 0.5 and 5 eV, a small sphere of it in water absorbs with its most prominent peak at 3.30 eV, where its cross-section for each volume is 100 μm² per μm³ and ε is −2.8 + 2.3i for the polarisation that absorbs most. The sphere's plasmon needs ε₁ near −3.5 and a small ε₂.", "From 6.88 eV to 7.36 eV, ε₁ is negative for one polarisation and positive for another, and that is the widest of several such stretches. But to count as hyperbolic it has to be larger in size than ε₂ in both, and no such range is 0.05 eV wide. Within that stretch it comes nearest at 7.20 eV, where ε is −0.06 + 0.85i across c and 0.06 + 0.80i along c."]}, "run_times": {"this_property": ["r²SCAN single point with independent-particle optics (5 atoms, 250 k-points, 113 bands, k·p interpolation between the k-points): 2.0 min on 4 vCPUs (Intel Xeon)."]}}